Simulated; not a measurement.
{"material": "amorphous Si₀.₈Ti₀.₂O₂ on Ge", "family": "amorphous insulators on silicon, germanium and other cubic channels", "design": {"channel": "Ge", "host": "Si", "guest": "Ti", "share": 0.2, "nitrogen": 0}, "what": "one periodic stack of amorphous Si₀.₈Ti₀.₂O₂ and Ge(001), with two interfaces", "formula": "Ti9Ge88O106Si36", "method": "A stack is periodic, with two abrupt interfaces on Ge(001), and has no native oxide, interlayer, hydrogen or fixed charge. The insulator has just enough extra anions to take the electrons of the faces' cut bonds. The insulator was melted and quenched between the faces by the learned potential PET-MAD, with every mass set to 25 u, under restraints that keep the channel whole, its back bonds free of anions, the anions apart and the film unpolarised. Then r²SCAN relaxed it for up to about eight steps at one k-point, with the channel's inner planes held, and lined up the two sides by the potentials at their atoms. The insulator's edges are medians over 6 cells of the glass alone, which PET-MAD quenched and r²SCAN relaxed. They are from PBE0 with 1/ε∞ of exact exchange, in one snapshot of PET-MAD's zero-point and 300 K vibrations. The channel's edges are HSE06's at r²SCAN's lattice, with the valence edge raised as spin–orbit coupling raises r²SCAN's. The code is our DFT code, but for the channel's lattice and spin–orbit shift and the glass's ε∞, which are VASP's.", "check_against_measurements": {"summary": "This method failed its check, against internal photoemission from one group on 12 channels and photoemission from seven groups on silicon. Between channels, a change in the insulator's conduction edge over the channel's valence edge was 0.68 eV off (root mean square), where 0.5 was allowed and predicting no change gives 0.70. A change of insulator was 0.69 eV off for electrons, against 0.64, and 0.87 for holes, against 0.92. Without silica, both were about twice as far off as predicting no change. Against internal photoemission, the conduction edges of insulators other than silica lay 0.5 eV too low on silicon, on average, and 0.5 eV too high on germanium. Barriers for holes were 0.7 eV too high on average, and Al₂O₃'s and HfO₂'s on silicon 0.9 to 2.3 eV too high. Nine of the alloy channels weren't compared, SiGe among them. The channel's gap, which the barrier for electrons subtracts, is unchecked, as are the density, the permittivity and the bonds.", "properties": {}}, "caveats": ["The potential feels no long-range field, and it sets where the ions near the interface end up, and so the interface's dipole. Melting eight pairs again in r²SCAN moved their mean barriers by up to 0.7 eV, and the standard errors leave that out.", "A stack has a gap if r²SCAN gives it over 0.3 eV at its one k-point. The others are averaged in, and the mean is unsound if they are the majority.", "By our own rule, a cell is partly crystallised if its cations' strongest Bragg peak is over half a perfect crystal's. Glassy ones have 0.15 to 0.4 of it, and some lie between.", "The hybrid's gaps of these glasses can miss those of real films by about 2 eV either way. Silica's is 9.9 eV against a measured 8.9 (Afanas'ev and Stesmans, 2000)."], "this_stack": {"electron_barrier_ev": 2.727, "hole_barrier_ev": 4.413, "r2scan_gap_at_one_k_point_ev": 0.872}, "mean_of_all_stacks": {"electron_barrier_ev": 2.735, "hole_barrier_ev": 4.405, "percent_with_a_gap": 80.0}, "partly_crystallised": false, "strongest_bragg_peak_of_the_cations": 0.229, "mean_atom_of_the_channel_faces": {"bonds_to_insulator_anions": 2.0, "bonds_to_insulator_cations": 0.0, "bonds_along_the_face": 0.0, "share_with_under_four_bonds": 0.0}, "largest_force_left_ev_angstrom": 0.064, "quench_ps": 13.8, "structure_from_learned_potential": {"lattice_angstrom": [[11.361, 0.0, 0.0], [0.0, 11.361, 0.0], [0.0, 0.0, 33.933]], "sites_fractional": [["Ge", 0.0008, 0.9697, 0.4146], ["Ge", 0.292, 0.2684, 0.4254], ["Ge", 0.0328, 0.5279, 0.4075], ["Ge", 0.2583, 0.7027, 0.4257], ["Ge", 0.534, 0.0265, 0.4144], ["Ge", 0.7521, 0.2371, 0.4127], ["Ge", 0.495, 0.4851, 0.4136], ["Ge", 0.7883, 0.7661, 0.4175], ["Ge", 0.142, 0.3668, 0.3787], ["Ge", 0.3819, 0.129, 0.3777], ["Ge", 0.1514, 0.8598, 0.3804], ["Ge", 0.3819, 0.6205, 0.3738], ["Ge", 0.6385, 0.3776, 0.3745], ["Ge", 0.8911, 0.1185, 0.3753], ["Ge", 0.6362, 0.8713, 0.3779], ["Ge", 0.8882, 0.6361, 0.371], ["Ge", 0.0075, 0.2526, 0.3358], ["Ge", 0.2545, 0.0015, 0.3373], ["Ge", 0.0138, 0.7614, 0.3333], ["Ge", 0.2522, 0.4978, 0.3342], ["Ge", 0.5042, 0.2545, 0.3348], ["Ge", 0.754, 0.001, 0.335], ["Ge", 0.5045, 0.7538, 0.3357], ["Ge", 0.7566, 0.507, 0.3341], ["Ge", 0.125, 0.125, 0.2929], ["Ge", 0.375, 0.375, 0.2929], ["Ge", 0.125, 0.625, 0.2929], ["Ge", 0.375, 0.875, 0.2929], ["Ge", 0.625, 0.125, 0.2929], ["Ge", 0.875, 0.375, 0.2929], ["Ge", 0.625, 0.625, 0.2929], ["Ge", 0.875, 0.875, 0.2929], ["Ge", 0.0, 0.0, 0.2511], ["Ge", 0.25, 0.25, 0.2511], ["Ge", 0.0, 0.5, 0.2511], ["Ge", 0.25, 0.75, 0.2511], ["Ge", 0.5, 0.0, 0.2511], ["Ge", 0.75, 0.25, 0.2511], ["Ge", 0.5, 0.5, 0.2511], ["Ge", 0.75, 0.75, 0.2511], ["Ge", 0.125, 0.375, 0.2092], ["Ge", 0.375, 0.125, 0.2092], ["Ge", 0.125, 0.875, 0.2092], ["Ge", 0.375, 0.625, 0.2092], ["Ge", 0.625, 0.375, 0.2092], ["Ge", 0.875, 0.125, 0.2092], ["Ge", 0.625, 0.875, 0.2092], ["Ge", 0.875, 0.625, 0.2092], ["Ge", 0.0, 0.25, 0.1674], ["Ge", 0.25, 0.0, 0.1674], ["Ge", 0.0, 0.75, 0.1674], ["Ge", 0.25, 0.5, 0.1674], ["Ge", 0.5, 0.25, 0.1674], ["Ge", 0.75, 0.0, 0.1674], ["Ge", 0.5, 0.75, 0.1674], ["Ge", 0.75, 0.5, 0.1674], ["Ge", 0.125, 0.125, 0.1255], ["Ge", 0.375, 0.375, 0.1255], ["Ge", 0.125, 0.625, 0.1255], ["Ge", 0.375, 0.875, 0.1255], ["Ge", 0.625, 0.125, 0.1255], ["Ge", 0.875, 0.375, 0.1255], ["Ge", 0.625, 0.625, 0.1255], ["Ge", 0.875, 0.875, 0.1255], ["Ge", 0.9988, 0.005, 0.0832], ["Ge", 0.2507, 0.253, 0.0811], ["Ge", 0.0069, 0.4929, 0.0866], ["Ge", 0.2539, 0.7455, 0.0828], ["Ge", 0.5029, 0.9967, 0.0825], ["Ge", 0.754, 0.2459, 0.0838], ["Ge", 0.4947, 0.503, 0.0798], ["Ge", 0.7438, 0.7516, 0.0829], ["Ge", 0.1218, 0.3803, 0.0388], ["Ge", 0.3846, 0.1296, 0.0417], ["Ge", 0.1334, 0.8836, 0.0459], ["Ge", 0.3566, 0.6186, 0.0327], ["Ge", 0.6301, 0.3717, 0.0437], ["Ge", 0.8761, 0.1242, 0.0382], ["Ge", 0.6158, 0.8658, 0.0365], ["Ge", 0.8786, 0.6177, 0.0507], ["Ge", 0.9839, 0.2719, 0.996], ["Ge", 0.2724, 0.9893, 0.0032], ["Ge", 0.002, 0.7486, 0.0144], ["Ge", 0.1806, 0.5362, 0.9878], ["Ge", 0.5313, 0.2327, 0.0002], ["Ge", 0.7288, 0.0139, 0.9983], ["Ge", 0.4584, 0.7671, 0.9903], ["Ge", 0.7804, 0.4783, 0.0079], ["Si", 0.5783, 0.6405, 0.6503], ["Si", 0.1927, 0.1528, 0.6484], ["O", 0.0738, 0.1342, 0.6725], ["Si", 0.4377, 0.7077, 0.8343], ["O", 0.3512, 0.7811, 0.7284], ["O", 0.5345, 0.5539, 0.4581], ["O", 0.3715, 0.4566, 0.6005], ["O", 0.902, 0.1234, 0.5108], ["Si", 0.5979, 0.0064, 0.4989], ["Si", 0.704, 0.0838, 0.6103], ["Si", 0.5738, 0.8606, 0.8246], ["O", 0.0697, 0.3062, 0.8006], ["O", 0.5587, 0.723, 0.8072], ["O", 0.1997, 0.0724, 0.9675], ["O", 0.4119, 0.4918, 0.9346], ["O", 0.6192, 0.5225, 0.673], ["O", 0.4938, 0.5043, 0.5382], ["O", 0.4988, 0.0004, 0.4645], ["Si", 0.1471, 0.1897, 0.7919], ["Ti", 0.1389, 0.6947, 0.5696], ["O", 0.6654, 0.1309, 0.5047], ["O", 0.9722, 0.3139, 0.5841], ["Ti", 0.048, 0.1377, 0.4914], ["Ti", 0.2049, 0.0245, 0.8562], ["O", 0.5161, 0.2443, 0.669], ["O", 0.7986, 0.2948, 0.4589], ["O", 0.7214, 0.2082, 0.6334], ["Si", 0.7419, 0.6068, 0.9289], ["O", 0.559, 0.1325, 0.5986], ["Ti", 0.0203, 0.5346, 0.9058], ["Si", 0.33, 0.6633, 0.755], ["Si", 0.5867, 0.2582, 0.6295], ["O", 0.9491, 0.019, 0.7227], ["Ti", 0.9038, 0.6569, 0.5614], ["Si", 0.3999, 0.8042, 0.6846], ["O", 0.7057, 0.8746, 0.8432], ["O", 0.8781, 0.3812, 0.982], ["O", 0.2652, 0.3628, 0.5374], ["Si", 0.4571, 0.0625, 0.5699], ["O", 0.4419, 0.124, 0.7365], ["O", 0.9296, 0.4739, 0.4415], ["Ti", 0.3815, 0.3227, 0.8295], ["Si", 0.0703, 0.3598, 0.615], ["O", 0.978, 0.6761, 0.7427], ["O", 0.497, 0.2009, 0.8188], ["Si", 0.6999, 0.4929, 0.711], ["Si", 0.8243, 0.8563, 0.8177], ["O", 0.51, 0.8967, 0.6866], ["O", 0.1516, 0.8823, 0.8733], ["O", 0.264, 0.5982, 0.5505], ["O", 0.3981, 0.349, 0.7237], ["O", 0.7014, 0.9666, 0.6345], ["O", 0.5763, 0.368, 0.6008], ["O", 0.0333, 0.4338, 0.8659], ["Si", 0.2719, 0.9193, 0.6148], ["O", 0.8121, 0.4214, 0.6952], ["O", 0.7651, 0.748, 0.9264], ["O", 0.9602, 0.876, 0.9172], ["Si", 0.828, 0.9649, 0.7383], ["O", 0.565, 0.7289, 0.5113], ["O", 0.9389, 0.2518, 0.7179], ["O", 0.8909, 0.8743, 0.4331], ["O", 0.4489, 0.6852, 0.6639], ["O", 0.3809, 0.1625, 0.548], ["O", 0.0477, 0.679, 0.886], ["Ti", 0.4591, 0.618, 0.4992], ["Si", 0.8405, 0.7061, 0.7475], ["O", 0.0895, 0.6647, 0.9818], ["O", 0.3324, 0.6904, 0.8021], ["O", 0.1307, 0.617, 0.4353], ["O", 0.5064, 0.2939, 0.954], ["O", 0.642, 0.1345, 0.4242], ["O", 0.3635, 0.8871, 0.9779], ["O", 0.8618, 0.5414, 0.9162], ["Si", 0.1076, 0.4234, 0.8252], ["O", 0.3914, 0.3843, 0.4333], ["O", 0.5302, 0.9832, 0.5399], ["O", 0.4145, 0.3213, 0.8825], ["O", 0.7469, 0.702, 0.4626], ["O", 0.3312, 0.0108, 0.8267], ["O", 0.6281, 0.1227, 0.9838], ["Si", 0.1834, 0.1867, 0.9391], ["O", 0.2967, 0.855, 0.6563], ["O", 0.751, 0.6094, 0.7317], ["O", 0.5466, 0.9643, 0.7939], ["O", 0.1028, 0.0841, 0.8203], ["O", 0.1536, 0.156, 0.5313], ["O", 0.0658, 0.5359, 0.7987], ["Si", 0.5051, 0.4848, 0.5852], ["O", 0.8908, 0.8237, 0.9884], ["O", 0.031, 0.4627, 0.7258], ["O", 0.8142, 0.8266, 0.721], ["O", 0.4636, 0.8369, 0.8555], ["Si", 0.2629, 0.4677, 0.57], ["O", 0.1377, 0.4731, 0.5944], ["O", 0.2456, 0.4172, 0.8337], ["O", 0.2801, 0.2912, 0.9475], ["O", 0.2862, 0.2168, 0.4751], ["Ti", 0.4361, 0.0875, 0.7918], ["O", 0.4303, 0.5714, 0.7409], ["O", 0.0304, 0.2651, 0.4583], ["O", 0.7848, 0.7437, 0.5398], ["O", 0.1299, 0.1479, 0.7467], ["O", 0.8123, 0.7354, 0.7926], ["Si", 0.7006, 0.7677, 0.5026], ["O", 0.1979, 0.0378, 0.6207], ["O", 0.8452, 0.5085, 0.5706], ["Si", 0.0709, 0.5719, 0.7531], ["Si", 0.4753, 0.4393, 0.751], ["Si", 0.9475, 0.3817, 0.6992], ["Si", 0.0274, 0.8187, 0.8796], ["O", 0.6733, 0.7426, 0.6585], ["Si", 0.88, 0.3795, 0.5555], ["Si", 0.4141, 0.2202, 0.7037], ["O", 0.0324, 0.6769, 0.5298], ["O", 0.6144, 0.4225, 0.7403], ["Ti", 0.6663, 0.8926, 0.6811], ["O", 0.8314, 0.9628, 0.7855], ["O", 0.9429, 0.8473, 0.8424], ["Si", 0.0227, 0.1378, 0.7164], ["O", 0.2103, 0.8331, 0.5829], ["O", 0.7155, 0.014, 0.7148], ["O", 0.2874, 0.215, 0.797], ["O", 0.6977, 0.9076, 0.4925], ["O", 0.774, 0.069, 0.5701], ["O", 0.0516, 0.2367, 0.9505], ["Si", 0.486, 0.5973, 0.9131], ["O", 0.1997, 0.1411, 0.8947], ["O", 0.6251, 0.5723, 0.9039], ["Si", 0.275, 0.2272, 0.5232], ["O", 0.708, 0.57, 0.9739], ["O", 0.1749, 0.2646, 0.6191], ["O", 0.3963, 0.9692, 0.598], ["O", 0.202, 0.6137, 0.7422], ["O", 0.3049, 0.1772, 0.6758], ["O", 0.565, 0.6001, 0.6044], ["O", 0.7694, 0.971, 0.9501], ["O", 0.4251, 0.6151, 0.8701], ["O", 0.0751, 0.0195, 0.4576], ["O", 0.9422, 0.3972, 0.513], ["Si", 0.3998, 0.3486, 0.9283], ["Si", 0.9242, 0.3582, 0.4681], ["O", 0.4593, 0.4238, 0.7976], ["Si", 0.8463, 0.8525, 0.9438], ["O", 0.1399, 0.4895, 0.9403], ["O", 0.0055, 0.6922, 0.601], ["O", 0.3363, 0.6931, 0.4706], ["Si", 0.7792, 0.156, 0.5318], ["O", 0.7715, 0.2899, 0.5477], ["O", 0.4816, 0.711, 0.9425], ["O", 0.0068, 0.3876, 0.6557]]}, "structure_after_r2scan": {"lattice_angstrom": [[11.361, 0.0, 0.0], [0.0, 11.361, 0.0], [0.0, 0.0, 33.933]], "sites_fractional": [["Ge", 0.992, 0.9692, 0.4155], ["Ge", 0.2836, 0.2728, 0.4258], ["Ge", 0.0251, 0.5273, 0.4104], ["Ge", 0.2514, 0.7045, 0.4224], ["Ge", 0.5252, 0.0283, 0.4132], ["Ge", 0.7414, 0.2333, 0.4124], ["Ge", 0.4894, 0.4797, 0.4126], ["Ge", 0.7785, 0.7676, 0.4186], ["Ge", 0.1337, 0.368, 0.3803], ["Ge", 0.3748, 0.1324, 0.3778], ["Ge", 0.1446, 0.8635, 0.3809], ["Ge", 0.3785, 0.6166, 0.3729], ["Ge", 0.6326, 0.3737, 0.374], ["Ge", 0.8864, 0.1191, 0.3763], ["Ge", 0.6285, 0.871, 0.3786], ["Ge", 0.8804, 0.6333, 0.3735], ["Ge", 0.0049, 0.2508, 0.3357], ["Ge", 0.2515, 0.0007, 0.3366], ["Ge", 0.009, 0.7573, 0.3342], ["Ge", 0.2474, 0.4939, 0.334], ["Ge", 0.5001, 0.2525, 0.3339], ["Ge", 0.7514, 0.9989, 0.3352], ["Ge", 0.5021, 0.7515, 0.335], ["Ge", 0.7534, 0.5044, 0.334], ["Ge", 0.125, 0.125, 0.2929], ["Ge", 0.375, 0.375, 0.2929], ["Ge", 0.125, 0.625, 0.2929], ["Ge", 0.375, 0.875, 0.2929], ["Ge", 0.625, 0.125, 0.2929], ["Ge", 0.875, 0.375, 0.2929], ["Ge", 0.625, 0.625, 0.2929], ["Ge", 0.875, 0.875, 0.2929], ["Ge", 0.0, 0.0, 0.2511], ["Ge", 0.25, 0.25, 0.2511], ["Ge", 0.0, 0.5, 0.2511], ["Ge", 0.25, 0.75, 0.2511], ["Ge", 0.5, 0.0, 0.2511], ["Ge", 0.75, 0.25, 0.2511], ["Ge", 0.5, 0.5, 0.2511], ["Ge", 0.75, 0.75, 0.2511], ["Ge", 0.125, 0.375, 0.2092], ["Ge", 0.375, 0.125, 0.2092], ["Ge", 0.125, 0.875, 0.2092], ["Ge", 0.375, 0.625, 0.2092], ["Ge", 0.625, 0.375, 0.2092], ["Ge", 0.875, 0.125, 0.2092], ["Ge", 0.625, 0.875, 0.2092], ["Ge", 0.875, 0.625, 0.2092], ["Ge", 0.0, 0.25, 0.1674], ["Ge", 0.25, 0.0, 0.1674], ["Ge", 0.0, 0.75, 0.1674], ["Ge", 0.25, 0.5, 0.1674], ["Ge", 0.5, 0.25, 0.1674], ["Ge", 0.75, 0.0, 0.1674], ["Ge", 0.5, 0.75, 0.1674], ["Ge", 0.75, 0.5, 0.1674], ["Ge", 0.125, 0.125, 0.1255], ["Ge", 0.375, 0.375, 0.1255], ["Ge", 0.125, 0.625, 0.1255], ["Ge", 0.375, 0.875, 0.1255], ["Ge", 0.625, 0.125, 0.1255], ["Ge", 0.875, 0.375, 0.1255], ["Ge", 0.625, 0.625, 0.1255], ["Ge", 0.875, 0.875, 0.1255], ["Ge", 0.9966, 0.0067, 0.0841], ["Ge", 0.2489, 0.2545, 0.0818], ["Ge", 0.0054, 0.4932, 0.0871], ["Ge", 0.251, 0.7475, 0.0831], ["Ge", 0.501, 0.9973, 0.0827], ["Ge", 0.7508, 0.248, 0.0841], ["Ge", 0.4916, 0.5043, 0.0807], ["Ge", 0.742, 0.7523, 0.0835], ["Ge", 0.1176, 0.3783, 0.039], ["Ge", 0.3792, 0.1298, 0.0422], ["Ge", 0.1274, 0.884, 0.0461], ["Ge", 0.3529, 0.6184, 0.0336], ["Ge", 0.6233, 0.3727, 0.0441], ["Ge", 0.8716, 0.1245, 0.0393], ["Ge", 0.6127, 0.8647, 0.0367], ["Ge", 0.8745, 0.6161, 0.0514], ["Ge", 0.9755, 0.2721, 0.9979], ["Ge", 0.2661, 0.9903, 0.0042], ["Ge", 0.9971, 0.747, 0.0157], ["Ge", 0.173, 0.5345, 0.9892], ["Ge", 0.5231, 0.2343, 0.0006], ["Ge", 0.7219, 0.0172, 0.0012], ["Ge", 0.4523, 0.7665, 0.9924], ["Ge", 0.773, 0.4793, 0.0089], ["Si", 0.5433, 0.6491, 0.6508], ["Si", 0.1453, 0.1493, 0.6499], ["O", 0.0288, 0.1243, 0.6748], ["Si", 0.4036, 0.7073, 0.8356], ["O", 0.3107, 0.7838, 0.7301], ["O", 0.5363, 0.5558, 0.4555], ["O", 0.327, 0.4785, 0.5992], ["O", 0.8606, 0.123, 0.509], ["Si", 0.5608, 0.0165, 0.4984], ["Si", 0.6665, 0.0992, 0.6111], ["Si", 0.5345, 0.8635, 0.8257], ["O", 0.0337, 0.311, 0.8035], ["O", 0.5218, 0.7265, 0.8078], ["O", 0.1942, 0.067, 0.9667], ["O", 0.3987, 0.4891, 0.9364], ["O", 0.5897, 0.5308, 0.6722], ["O", 0.4574, 0.5185, 0.5372], ["O", 0.4696, 0.0079, 0.462], ["Si", 0.1094, 0.1948, 0.7933], ["Ti", 0.1059, 0.7234, 0.5592], ["O", 0.6221, 0.1428, 0.5069], ["O", 0.9128, 0.3285, 0.591], ["Ti", 0.0114, 0.1357, 0.4915], ["Ti", 0.1746, 0.0263, 0.8544], ["O", 0.4657, 0.2512, 0.6665], ["O", 0.781, 0.3098, 0.4565], ["O", 0.6771, 0.2249, 0.6341], ["Si", 0.7239, 0.6098, 0.9318], ["O", 0.5228, 0.1437, 0.5971], ["Ti", 0.0035, 0.5361, 0.9089], ["Si", 0.289, 0.6659, 0.7567], ["Si", 0.5413, 0.2695, 0.6281], ["O", 0.9075, 0.0212, 0.7283], ["Ti", 0.8754, 0.6726, 0.5522], ["Si", 0.3626, 0.8069, 0.6865], ["O", 0.6634, 0.8746, 0.8468], ["O", 0.8696, 0.3804, 0.9835], ["O", 0.2269, 0.3682, 0.5384], ["Si", 0.4209, 0.0698, 0.5697], ["O", 0.4035, 0.1289, 0.735], ["O", 0.9354, 0.4835, 0.4501], ["Ti", 0.3482, 0.3238, 0.8304], ["Si", 0.0248, 0.3607, 0.6182], ["O", 0.9322, 0.6704, 0.7458], ["O", 0.46, 0.1991, 0.8185], ["Si", 0.6607, 0.4992, 0.712], ["Si", 0.7835, 0.8549, 0.8221], ["O", 0.4702, 0.9024, 0.6892], ["O", 0.1206, 0.883, 0.8695], ["O", 0.2027, 0.6003, 0.5485], ["O", 0.3534, 0.3522, 0.7238], ["O", 0.6609, 0.9846, 0.6368], ["O", 0.5281, 0.3798, 0.5999], ["O", 0.005, 0.4317, 0.87], ["Si", 0.2425, 0.9249, 0.6155], ["O", 0.7784, 0.432, 0.6992], ["O", 0.7456, 0.7513, 0.9297], ["O", 0.95, 0.8687, 0.9213], ["Si", 0.7862, 0.9653, 0.7428], ["O", 0.5453, 0.7386, 0.5099], ["O", 0.8955, 0.2521, 0.7191], ["O", 0.8791, 0.8773, 0.4333], ["O", 0.415, 0.6878, 0.6672], ["O", 0.3415, 0.1692, 0.5494], ["O", 0.0293, 0.6772, 0.8862], ["Ti", 0.4518, 0.6215, 0.4941], ["Si", 0.7964, 0.707, 0.751], ["O", 0.0873, 0.6659, 0.9832], ["O", 0.2962, 0.6874, 0.8043], ["O", 0.1259, 0.6204, 0.4348], ["O", 0.4932, 0.2895, 0.9537], ["O", 0.6396, 0.1258, 0.4272], ["O", 0.3596, 0.8874, 0.9808], ["O", 0.8471, 0.5468, 0.9211], ["Si", 0.0746, 0.4262, 0.8283], ["O", 0.3852, 0.3862, 0.4358], ["O", 0.4884, 0.9888, 0.5386], ["O", 0.3931, 0.3228, 0.8827], ["O", 0.7384, 0.7157, 0.4661], ["O", 0.293, 0.0068, 0.8216], ["O", 0.6228, 0.1259, 0.986], ["Si", 0.171, 0.1825, 0.9394], ["O", 0.2627, 0.8555, 0.6564], ["O", 0.7009, 0.6151, 0.7356], ["O", 0.5127, 0.9665, 0.7944], ["O", 0.0655, 0.089, 0.8218], ["O", 0.1181, 0.1626, 0.5301], ["O", 0.0317, 0.5408, 0.8032], ["Si", 0.4616, 0.4998, 0.5843], ["O", 0.8775, 0.8155, 0.9913], ["O", 0.9946, 0.4572, 0.7322], ["O", 0.7744, 0.8284, 0.7252], ["O", 0.4226, 0.8389, 0.8559], ["Si", 0.2137, 0.4738, 0.5703], ["O", 0.0954, 0.4658, 0.5967], ["O", 0.2132, 0.4188, 0.8364], ["O", 0.2669, 0.2873, 0.9485], ["O", 0.2643, 0.2259, 0.4757], ["Ti", 0.4014, 0.0881, 0.7899], ["O", 0.3872, 0.573, 0.7418], ["O", 0.0057, 0.2549, 0.4544], ["O", 0.7538, 0.7713, 0.5426], ["O", 0.0886, 0.1557, 0.7481], ["O", 0.7728, 0.7347, 0.7966], ["Si", 0.6779, 0.7862, 0.5026], ["O", 0.1584, 0.0351, 0.6226], ["O", 0.8201, 0.5213, 0.5562], ["Si", 0.0304, 0.5726, 0.757], ["Si", 0.4333, 0.4408, 0.7506], ["Si", 0.9107, 0.3847, 0.7031], ["Si", 0.001, 0.816, 0.8803], ["O", 0.6356, 0.7541, 0.6593], ["Si", 0.8497, 0.3835, 0.5529], ["Si", 0.3694, 0.2248, 0.7027], ["O", 0.9951, 0.7154, 0.5199], ["O", 0.5709, 0.4235, 0.7384], ["Ti", 0.6258, 0.9028, 0.6822], ["O", 0.7908, 0.9618, 0.7901], ["O", 0.8997, 0.8438, 0.8481], ["Si", 0.9797, 0.1384, 0.7187], ["O", 0.19, 0.8459, 0.5802], ["O", 0.6747, 0.0155, 0.719], ["O", 0.2497, 0.2191, 0.7984], ["O", 0.6673, 0.9244, 0.4919], ["O", 0.7395, 0.0842, 0.5716], ["O", 0.04, 0.23, 0.9525], ["Si", 0.4692, 0.5968, 0.9145], ["O", 0.1818, 0.1398, 0.8944], ["O", 0.6092, 0.5732, 0.9059], ["Si", 0.2398, 0.2342, 0.5229], ["O", 0.6913, 0.5707, 0.9767], ["O", 0.1203, 0.2564, 0.6199], ["O", 0.3665, 0.9824, 0.6014], ["O", 0.1589, 0.6199, 0.745], ["O", 0.2558, 0.1812, 0.6774], ["O", 0.5248, 0.6115, 0.6049], ["O", 0.7644, 0.9732, 0.9533], ["O", 0.405, 0.615, 0.8719], ["O", 0.0545, 0.0149, 0.4612], ["O", 0.9352, 0.3656, 0.5151], ["Si", 0.3852, 0.3463, 0.9289], ["Si", 0.9118, 0.356, 0.4681], ["O", 0.4234, 0.4235, 0.7974], ["Si", 0.8337, 0.8506, 0.9473], ["O", 0.1248, 0.4868, 0.9424], ["O", 0.9822, 0.6973, 0.5916], ["O", 0.328, 0.6947, 0.4683], ["Si", 0.742, 0.1642, 0.5312], ["O", 0.7365, 0.3011, 0.5443], ["O", 0.4651, 0.7098, 0.9441], ["O", 0.9759, 0.3932, 0.6609]]}, "definitions": "The barrier for holes is the channel's valence edge less the insulator's, and that for electrons is the insulator's conduction edge less the channel's. By our own rule, the glass's valence edge passes over one filled level for every 20 anions, which in oxides usually puts it 0.2 to 0.7 eV under the highest, and with nitrogen can put it further. Its conduction edge passes over up to as many empty levels that are spread over fewer than ten atoms.", "run_times": ["r²SCAN and HSE06 on the channel's crystal in our DFT code (8 atoms): 44 s on 16 vCPUs (Intel Xeon).", "melt, quench and vibrations of the glass with PET-MAD, 6 runs (120 atoms): 1,881 to 2,859 s each on 4 vCPUs (AMD EPYC).", "r²SCAN relaxation of the glass in our DFT code, 6 runs (120 atoms): 203 to 392 s each on 16 vCPUs (AMD EPYC).", "levels of the glass in our DFT code, once with HSE06 and twice with dielectric-dependent PBE0, 6 runs (120 atoms): 291 to 526 s each on 16 vCPUs (AMD EPYC, Intel Xeon).", "melt and quench of the insulator on the channel with PET-MAD, 10 runs (239 atoms): 652 to 1,787 s each on 16 vCPUs (AMD EPYC, Intel Xeon).", "r²SCAN relaxation of the stack in our DFT code, 10 runs (239 atoms): 245 to 941 s each on 16 vCPUs (AMD EPYC, Intel Xeon)."]}